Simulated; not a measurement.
{"formula": "FeCoPt2", "space_group": "Cmmm", "property": "magnetic ground state among collinear orders", "method": {"name": "r²SCAN", "program": "dft", "known_error": "On metals of V to Ni other than oxides and halides in our tests, it told rightly whether a magnet has a net moment or is an antiferromagnet in 82 of 96, made strong magnets' net moments 14% too large on average, and gave moments to 13 of 22 that have no magnetic order. Its competing phases and elements may have used any of our builds. Put on one zero, their energies agreed within 0.13 meV per atom in nine of ten, but about one magnetic run in fifty ended in another state."}, "notes": ["The moments are spins alone, and a site's is that within a sphere whose radius is about 0.4 of its atom's shortest bond.", "The values with spin–orbit coupling rest on a further run, with no atom moved and the spins started along c. All the others leave it out.", "Moments that are too large can reverse the polarisation's sign, as they do in iron.", "r²SCAN puts the magnetic metals Cr, Fe and Co too low in energy beside many of their compounds, so one that has been made can seem unstable, most of all where that element is among its competing phases.", "In our tests r²SCAN made most magnetic metals' net moments too large, a few by over half. A weak moment can be several times too large, and even a large one may not be real."], "caution": "Some of these results are doubtful; see the notes after them.", "values": {"magnetic_order": "ferromagnetic", "kind_of_order_is_decided_in_this_method": true, "net_moment_μB_per_formula_unit": 6.1, "magnetisation_T": 1.3, "site_moments_μB": {"Fe": 3.35, "Co": 2.2, "Pt": 0.41}, "spin_polarisation_at_fermi_level_percent": -57, "with_spin_orbit": {"sizes_of_spin_moments_μB": {"Fe": 3.34, "Co": 2.19, "Pt": 0.4}, "net_spin_moment_μB_per_formula_unit": 6.08}, "without_it_on_the_same_k_points": {"sizes_of_spin_moments_μB": {"Fe": 3.35, "Co": 2.2, "Pt": 0.41}, "net_spin_moment_μB_per_formula_unit": 6.1}, "list_of_orders": [{"order": "parallel spins", "energy_meV_per_magnetic_atom": 0}, {"order": "spins opposed in none of the Fe–Fe pairs at 2.71 Å, none of the Co–Co pairs at 2.71 Å, none of the Co–Fe pairs at 2.71 Å and all at 3.72 Å", "energy_meV_per_magnetic_atom": 34}, {"order": "spins opposed in all of the Fe–Fe pairs at 2.71 Å, all of the Co–Co pairs at 2.71 Å, none of the Co–Fe pairs at 2.71 Å and none at 3.72 Å", "energy_meV_per_magnetic_atom": 66}, {"order": "Co opposed to Fe (spins opposed in none of the Fe–Fe pairs at 2.71 Å, none of the Co–Co pairs at 2.71 Å, all of the Co–Fe pairs at 2.71 Å and all at 3.72 Å)", "energy_meV_per_magnetic_atom": 250}]}, "structure": {"cell": {"a": 5.425, "b": 7.43, "c": 2.711}, "sites": [["Fe", "2a", 0, 0, 0], ["Co", "2b", 0.5, 0, 0], ["Pt", "4f", 0.25, 0.25, 0.5]], "relaxed_in": "r²SCAN", "starting_structure": "a calculated one from the Alexandria database"}, "ground_state": {"method": "r²SCAN", "program": "dft", "energy_above_hull_meV_per_atom": 34}, "notes_on_the_results": {"notes": ["By their coarse meshes of k-points, the list's energies can be several meV off.", "The polarisation is averaged over about 0.1 eV, and is negative since it favours the minority spin.", "The crystal lies 34 meV per atom above another structure of this formula, one from OQMD in space group P4/mmm.", "This is the lowest state found from 15 collinear starts. The list's distances and energies, per Fe or Co atom, are from rougher runs with fewer k-points, on the structure relaxed from parallel spins. With the two compared states relaxed and with the full k-points, the best other state lies 24 meV per Fe or Co atom higher. The list leaves out further states, from +68 up.", "The best other state, which lay at +34 meV per Fe or Co atom in the rougher runs, has relaxed into a structure that differs from the ground state's by a strain of up to 2.3%. A start with parallel spins that is relaxed from there reaches no clearly lower form."]}}